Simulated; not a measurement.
{"guest": "Rh", "face": "Mo(100)", "about": "Rh in place of Mo, from the face inwards. That bears on whether it gathers at the face of a growing film of Mo, or is buried in it.", "method": "Plane-wave PAW DFT in VASP 6.6.1, with its usual datasets at 450 eV. rev-vdW-DF2 made the structures, from the proposals of the learned potential PET-MAD. RPBE, BEEF-vdW and r²SCAN+rVV10 are single points on those, with all lengths scaled to each one's own lattice. The face is an ideal one, in a small cell with no other defect, and energies are electronic unless they say otherwise. The slab is Mo56, 9.3 Å thick with its lowest 16 atoms held, in a cell of 0.79 nm² by 22.9 Å. Its k-mesh is 3×3 for structures and 4×4 shifted for energies, which are extrapolated from a Gaussian smearing of 0.2 eV, and have a dipole correction. The slab's runs have no spin, and each state was tested for a magnet from one start in rev-vdW-DF2. Against rev-vdW-DF2's, lengths are +0.9% in RPBE, +0.6% in BEEF-vdW, +0.0% in r²SCAN+rVV10. The guest is counted from solid Rh, and the atom that it replaces from solid Mo.", "search": "One Mo atom was replaced in each of 4 of its planes. At each site, PET-MAD relaxed 32 starts up to 1.5 Å off the site, and DFT the lowest one or two that stayed within 2.4 Å of it and left the other atoms on theirs. Any structure in which whole planes of the film had slid was set aside, even if lower, since these values are for the unfaulted film. The guest may be lower between the atoms, on top of the face, or where a neighbour has filled the site, none of which is sought here, and nor is any barrier.", "known_errors": ["Our check against measurements, mostly quoted ones, had only lone atoms in pure metals, with no halogen and only two on a lattice site. It added the interstitials' zero-point energies. For the deepest H's energy against the enthalpy of solution in the bulk, in 14 cases (H), rev-vdW-DF2 was off by a mean 0.11 eV (24% of their mean size), and by 21% in the changes between them, which met our mark. The first figure is 42% in RPBE, 52% in BEEF-vdW and 23% in r²SCAN+rVV10. For the face's state against the deepest, beside the enthalpy of segregation, in 15 cases (C, S, Si and H), rev-vdW-DF2 was off by a mean 0.29 eV (23% of their mean size), and by 56% in the changes between them, which missed our mark. The first figure is 25% in RPBE, 25% in BEEF-vdW and 30% in r²SCAN+rVV10. Those on a lattice site were off by 0.70 eV (50%) and 0.75 eV (79%), against measurements that we had marked beforehand as weak.", "In random samples, the differences between a case's states and tops moved by a mean 0.01 eV (1% of their mean size) and at most 0.10 eV, in 174 cases, with two more k-points each way in rev-vdW-DF2. Lone atoms' formation energies then moved by a mean 0.01 eV (1% of their mean size) and at most 0.14 eV, in 171 cases. The Bader charges' grid wasn't tested.", "Our DFT code, a second code with its own datasets, differed on the energies between states and tops by a mean 0.02 eV (1% of their mean size) and at most 0.14 eV, in 122 cases, and in r²SCAN+rVV10 by a mean 0.02 eV (1% of their mean size) and at most 0.15 eV, in 122 cases. It didn't repeat the formation energies.", "On lattice sites, a larger slab moved those differences in rev-vdW-DF2 by a mean 0.11 eV (13% of their mean size) and at most 0.53 eV, in 18 cases, and the formation energies by a mean 0.09 eV (5% of their mean size) and at most 0.59 eV, in 20 cases.", "Between the atoms, a larger slab moved those differences in rev-vdW-DF2 by a mean 0.08 eV (4% of their mean size) and at most 0.37 eV, in 9 cases, and the formation energies by a mean 0.05 eV (4% of their mean size) and at most 0.20 eV, in 9 cases.", "With three times the starts, on the same potential, 1 of 119 states and 1 of 15 tops were new or over 0.05 eV lower."], "sites": [{"site_under_the_outermost_atoms_Å": 0.0, "the_guest_lies": "in the site", "formation_energy_eV": {"rev-vdW-DF2": -1.14, "RPBE": -1.16, "BEEF-vdW": -1.18, "r²SCAN+rVV10": -1.05, "range": "0.13 eV, 11% of their mean size", "signs": "agree"}, "energy_over_that_at_4.6_Å_eV": {"rev-vdW-DF2": -1.48, "RPBE": -1.52, "BEEF-vdW": -1.54, "r²SCAN+rVV10": -1.45, "range": "0.09 eV, 6% of their mean size", "signs": "agree"}, "in_rev-vdW-DF2": {"move_off_the_site_Å": 0.24, "height_over_the_clean_face's_outermost_atoms_Å": -0.09, "nearest_neighbours_Å": {"Mo": [2.64, 2.64, 2.64, 2.64, 2.92, 3.08, 3.08, 3.08, 3.08]}, "bader_charge_e": -0.76, "largest_move_of_a_film_atom_Å": 0.27, "it_and_its_neighbours_Å": "Rh 0.00 0.00 -0.09; Mo 0.00 2.27 -1.43; Mo -2.27 0.00 -1.43; Mo 2.27 0.00 -1.43; Mo 0.00 -2.27 -1.43; Mo 0.00 0.00 -3.01; Mo 2.18 -2.18 -0.05; Mo -2.18 -2.18 -0.05; Mo 2.18 2.18 -0.05; Mo -2.18 2.18 -0.05"}}, {"site_under_the_outermost_atoms_Å": 1.4, "the_guest_lies": "in the site", "formation_energy_eV": {"rev-vdW-DF2": 0.49, "RPBE": 0.47, "BEEF-vdW": 0.48, "r²SCAN+rVV10": 0.58, "range": "0.11 eV, 22% of their mean size", "signs": "agree"}, "energy_over_that_at_4.6_Å_eV": {"rev-vdW-DF2": 0.15, "RPBE": 0.11, "BEEF-vdW": 0.12, "r²SCAN+rVV10": 0.18, "range": "0.07 eV, 50% of their mean size", "signs": "agree"}, "in_rev-vdW-DF2": {"move_off_the_site_Å": 0.27, "height_over_the_clean_face's_outermost_atoms_Å": -1.2, "nearest_neighbours_Å": {"Mo": [2.66, 2.66, 2.73, 2.73, 2.82, 2.82, 2.95, 2.95, 2.97, 3.08, 3.09]}, "bader_charge_e": -0.8, "largest_move_of_a_film_atom_Å": 0.36, "it_and_its_neighbours_Å": "Rh 0.00 0.00 -1.20; Mo 2.38 -0.20 -0.04; Mo 0.20 -2.38 -0.04; Mo 0.11 2.44 0.02; Mo -2.44 -0.11 0.02; Mo 0.09 2.13 -3.05; Mo -2.13 -0.10 -3.05; Mo 2.29 -0.10 -3.06; Mo 0.10 -2.29 -3.06; Mo -2.09 2.09 -1.45; Mo 2.28 2.07 -1.43; Mo -2.07 -2.28 -1.43"}}, {"site_under_the_outermost_atoms_Å": 3.0, "the_guest_lies": "in the site", "formation_energy_eV": {"rev-vdW-DF2": 0.6, "RPBE": 0.58, "BEEF-vdW": 0.59, "r²SCAN+rVV10": 0.68, "range": "0.10 eV, 16% of their mean size", "signs": "agree"}, "energy_over_that_at_4.6_Å_eV": {"rev-vdW-DF2": 0.26, "RPBE": 0.22, "BEEF-vdW": 0.23, "r²SCAN+rVV10": 0.28, "range": "0.06 eV, 24% of their mean size", "signs": "agree"}, "in_rev-vdW-DF2": {"move_off_the_site_Å": 0.02, "height_over_the_clean_face's_outermost_atoms_Å": -3.04, "nearest_neighbours_Å": {"Mo": [2.73, 2.74, 2.74, 2.76, 2.76, 2.79, 2.8, 2.8, 2.94, 3.1, 3.1, 3.11, 3.13, 3.13]}, "bader_charge_e": -0.82, "largest_move_of_a_film_atom_Å": 0.2, "it_and_its_neighbours_Å": "Rh 0.00 0.00 -3.04; Mo 2.24 0.00 -4.61; Mo -0.02 2.25 -4.61; Mo -0.02 -2.25 -4.61; Mo -2.23 0.00 -1.43; Mo -2.27 0.00 -4.61; Mo 2.24 0.00 -1.39; Mo -0.02 -2.26 -1.39; Mo -0.02 2.26 -1.39; Mo 0.02 0.00 -0.10; Mo 2.18 -2.20 -3.05; Mo 2.18 2.20 -3.06; Mo -0.02 0.00 -6.15; Mo -2.22 -2.21 -3.04; Mo -2.22 2.21 -3.04"}}, {"site_under_the_outermost_atoms_Å": 4.6, "the_guest_lies": "in the site", "formation_energy_eV": {"rev-vdW-DF2": 0.34, "RPBE": 0.36, "BEEF-vdW": 0.36, "r²SCAN+rVV10": 0.4, "range": "0.06 eV, 16% of their mean size", "signs": "agree"}, "in_rev-vdW-DF2": {"move_off_the_site_Å": 0.03, "height_over_the_clean_face's_outermost_atoms_Å": -4.63, "nearest_neighbours_Å": {"Mo": [2.75, 2.75, 2.75, 2.75, 2.77, 2.77, 2.78, 2.78, 3.1, 3.1, 3.1, 3.11, 3.11, 3.12]}, "bader_charge_e": -0.87, "largest_move_of_a_film_atom_Å": 0.07, "it_and_its_neighbours_Å": "Rh 0.00 0.00 -4.63; Mo 2.25 0.00 -6.21; Mo 0.00 -2.25 -6.21; Mo 0.00 2.25 -6.21; Mo -2.26 0.00 -6.21; Mo -2.25 0.00 -3.00; Mo 2.26 0.00 -3.01; Mo -0.01 -2.26 -3.01; Mo -0.01 2.26 -3.01; Mo 0.00 0.00 -7.73; Mo 2.19 -2.20 -4.60; Mo 2.19 2.20 -4.60; Mo -2.20 -2.19 -4.60; Mo -2.20 2.20 -4.60; Mo 0.02 0.00 -1.51"}}], "run_times": ["rev-vdW-DF2 single points on a crystal at several volumes in VASP, 2 runs (1 atoms): 353 to 361 s each on 16 vCPUs (AMD EPYC).", "RPBE single points on a crystal at several volumes in VASP, 2 runs (1 atoms): 25 to 28 s each on 16 vCPUs (AMD EPYC, Intel Xeon).", "BEEF-vdW single points on a crystal at several volumes in VASP, 2 runs (1 atoms): 242 to 420 s each on 16 vCPUs (AMD EPYC, Intel Xeon).", "r²SCAN+rVV10 single points on a crystal at several volumes in VASP, 2 runs (1 atoms): 82 to 94 s each on 16 vCPUs (AMD EPYC).", "a search with the learned potential PET-MAD, 5 runs (56 atoms): 38 to 107 s each on 16 vCPUs (AMD EPYC, Intel Xeon).", "rev-vdW-DF2 relaxation of a slab in VASP, with the learned potential PET-MAD choosing the steps, 8 runs (56 atoms): 1,447 to 3,651 s each on 16 vCPUs (AMD EPYC, Intel Xeon).", "rev-vdW-DF2 single point on a slab in VASP, with Bader's charges by critic2, 6 runs (56 atoms): 625 to 1,481 s each on 16 vCPUs (AMD EPYC, Intel Xeon).", "RPBE, BEEF-vdW and r²SCAN+rVV10 single points on a slab in VASP, 5 runs (56 atoms): 2,975 to 4,600 s each on 16 vCPUs (AMD EPYC).", "rev-vdW-DF2 test for spin in VASP, 5 runs (56 atoms): 3,223 to 17,890 s each on 16 vCPUs (AMD EPYC, Intel Xeon)."]}